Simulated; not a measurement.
{"formula": "LaScO2S", "space_group": "P4mm", "property": "large polarons", "method": {"name": "r²SCAN, by Fröhlich's model and Feynman's solution of it, from the band masses, the Born charges and the vibrations at Γ", "program": "dft", "known_error": "In our tests on six simple semiconductors and halides, the electrons' coupling lay within 20% of the value that follows from measurements in five (listed by Devreese, arXiv:cond-mat/0004497) and was half of it in CuCl (whose measured phonon we took from memory), and holes, edges of d or f bands and compounds of Pb, Bi or Po weren't tested."}, "notes": ["Masses are in electron masses, at the polar phonons' energy from each band edge, and α is the Fröhlich coupling. The model leaves out short-range forces, which can trap a carrier whatever its α.", "The remaining notes are on the crystal's structure and ground state.", "The gap in r²SCAN is typically 20 to 30% too narrow, by our tests."], "structure": {"cell": {"a": 3.963, "c": 5.85}, "sites": [["La", "1a", 0, 0, 0], ["Sc", "1b", 0.5, 0.5, 0.35], ["O", "2c", 0.5, 0, 0.2405], ["S", "1b", 0.5, 0.5, 0.7776]], "relaxed_in": "r²SCAN", "starting_structure": "a calculated one from the Alexandria database"}, "values": {"electron_frohlich_coupling": 2.07, "electron_polaron_binding_meV": 130, "electron_polaron_mass_m_e": 1.4, "hole_frohlich_coupling": 2.3, "hole_polaron_binding_meV": 144, "hole_polaron_mass_m_e": 2.0, "mean_longitudinal_polar_phonon_meV": 61}, "ground_state": {"method": "r²SCAN", "program": "dft", "energy_above_hull_meV_per_atom": 29, "magnetic_order": "none"}, "notes_on_the_results": {"notes": ["ε∞ is 4.67 and ε₀ is 13.5, and 1/ε∞ − 1/ε₀, as a mean over directions, is 0.139. The longitudinal polar modes that screen most lie between 48 and 72 meV.", "Electrons, at R: the conductivity mass is 0.96, and α uses ⟨√m⟩² = 0.97. Summed over the polar modes, α is 2.07, and with a mean phonon of 61 meV the length √(ħ/2mω) is 8.0 Å. The polaron is bound by 130 meV, and its mass is 1.4.", "Holes, at Z: the conductivity mass is 1.2, and α uses ⟨√m⟩² = 1.2, over 2 bands. Summed over the polar modes, α is 2.30, and with a mean phonon of 61 meV the length √(ħ/2mω) is 7.2 Å. The polaron is bound by 144 meV, and its mass is 2.0. With the band's anisotropy, the coupling is taken to add to the polaron's mass as α = 2.56 would in a round band. The bands' mixing, which is left out, would make the polaron heavier. By direction and band, the masses run from about 0.45 to 3.2 or more, so one mass stands for them only roughly."]}, "run_times": {"this_property": ["r²SCAN DFPT Γ-point phonons, permittivity and Born charges with their ground state (5 atoms, 96 k-points, further k-points of its own for the field's response): 36 s on 4 vCPUs (Intel Xeon).", "r²SCAN single point with band energies, 4 runs (5 atoms, 96 k-points): from 6 s (bands at 5 k-points) to 10 s (bands at 49 k-points) on 4 vCPUs (Intel Xeon), summing to 33 s.", "Together these used 4.6 vCPU-minutes."]}}